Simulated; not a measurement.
{"formula": "Sr3Rh3P", "space_group": "C2/m", "property": "optical response and colour of a metal", "method": {"name": "r²SCAN", "program": "dft", "known_error": "In our tests on 21 metals, its reflectance near 633 nm missed the measured one by 4 percentage points in the median, but by 19 to 28 in copper, TiN and AuAl₂, and in an earlier test by 38 in VN."}, "notes": ["The spectrum is that of independent particles, without local fields or spin–orbit coupling. The free electrons' damping isn't calculated, but taken as 0.1 eV. The transitions between bands are smeared by 0.1 eV, and their lifetimes, which would smooth peaks and dips, are left out.", "A reflectance is a flat surface's at normal incidence, and the colour is that of its mirror reflection in daylight. They and ε are means over polarisations. The film is free-standing and has that mean ε, and the sunlight is AM1.5G. The sphere is far smaller than the wavelength, and a value for a range is a mean over photon energy.", "The lowest plasmon is taken as the first energy at which ε₁ rises through zero with an ε₂ under 2, or under 5 if that zero is sharp. The strongest peak of energy loss can lie far higher. Over 8 eV ε₁ often grazes zero, so the plasmon can be many eV wide, and another zero could have counted. Its energy hasn't been tested against measurement."], "structure": {"cell": {"a": 11.19, "b": 4.373, "c": 14.829, "beta": 109.56}, "sites": [["Sr", "4i", 0.0152, 0, 0.3833], ["Sr", "4i", 0.1052, 0, 0.9257], ["Sr", "4i", 0.2392, 0, 0.2254], ["Rh", "4i", 0.292, 0, 0.4576], ["Rh", "4i", 0.4212, 0, 0.917], ["Rh", "4i", 0.4257, 0, 0.7481], ["P", "4i", 0.2645, 0, 0.6054]], "relaxed_in": "r²SCAN", "starting_structure": "a calculated one from the Alexandria database"}, "values": {"unscreened_plasma_energy_of_free_electrons_eV": 2.08, "least_unscreened_plasma_energy_over_polarisations_eV": 1.84, "polarisation_of_plasmon_and_onset": "in the direction in which the crystal conducts best", "lowest_plasmon_eV": 11.21, "interband_onset_eV": null, "reflectance_percent": {"450 nm": 46, "550 nm": 47, "633 nm": 46, "650 nm": 46}, "permittivity_at_633_nm": {"ε1": 3.6, "ε2": 15}, "interband_ε2": {"0.5 eV": 39, "0.75 eV": 22, "1 eV": 19, "1.25 eV": 15, "1.5 eV": 14, "2 eV": 15, "3 eV": 10, "5 eV": 4.3}, "colour_CIELAB": {"L*": 74, "a*": -2, "b*": 0, "C*": 2}, "sunlight_absorbed_by_an_opaque_piece_percent": 53, "daylight_through_a_10_nm_film_percent": 30, "width_of_hyperbolic_range_eV": 0.0, "absorption_of_a_small_sphere_in_water_um2_per_um3": {"400 to 700 nm": 17, "700 to 1350 nm": 6.4}, "mean_interband_ε2_from_800_to_2500_nm": 20}, "ground_state": {"method": "r²SCAN", "program": "dft", "energy_above_hull_meV_per_atom": 35, "magnetic_order": "none"}, "notes_on_the_results": {"notes": ["The free electrons' plasma energy is 2.08 eV (2.5 nearly perpendicular to the ab plane, 1.9 along b and 1.8 at 4° from a). The plasmon is given for light polarised in the direction in which the crystal conducts best. That polarisation's ε₁ first rises through zero at 0.30 eV, but with an ε₂ of 94 that is too damped to count as a plasmon. The lowest zero that is sharp, or has little loss, is the plasmon at 11.21 eV.", "For light polarised in the direction in which the crystal conducts best, the ε₂ of the transitions between bands is already over 1 at 0.3 eV, the lowest energy that is looked at, so no onset is given. A clear window, in which it stays under 1 just above the plasmon, is looked for only where the plasmon lies under 5 eV.", "At 633 nm, by axis, ε is −2.7 + 21i at 35° from c, 6.4 + 12i at 16° from a and 7.1 + 13i along b. Depending on the polarisation, the reflectance runs from 39 to 57%, a contrast of 18 points.", "The absorption of a small sphere of it in water has no strong, clear peak between 0.5 and 5 eV, but rises to 92 μm² per μm³ by 5 eV. The sphere's plasmon needs ε₁ near −3.5 and a small ε₂.", "From 1.83 eV to 3.93 eV, ε₁ is negative for one polarisation and positive for another, and that is the widest of several such stretches. But to count as hyperbolic it has to be larger in size than ε₂ in both, and no such range is 0.05 eV wide. Within that stretch it comes nearest at 2.54 eV, where ε is −6.7 + 14i perpendicular to the ab plane and 5.4 + 11i along a."]}, "run_times": {"this_property": ["r²SCAN single point with independent-particle optics (14 atoms, 200 k-points, 100-point k-mesh for the optics, 242 bands, k·p interpolation between the k-points): 76 s on 16 vCPUs (AMD EPYC)."]}}